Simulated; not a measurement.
{"formula": "K2AgGeBr5", "space_group": "Cmc2_1", "property": "orbital make-up of the electronic states", "method": {"name": "r²SCAN+rVV10, with Löwdin's projections of the states", "program": "our DFT code", "known_error": "In our tests on 61 crystals, our DFT code and VASP agreed within 0.05 eV on a centre and 1 point on a share nine times in ten, but another choice of orbitals often changes a share by 10 to 60% of itself, and typically moves a centre by 0.1 eV, or by 0.3 for an early metal's d and 0.7 for a metal's p."}, "notes": ["Our DFT code projects the states on free atoms' orbitals, made orthogonal by Löwdin's method, and our own script averages over energy, so counts and shares are approximate.", "A shell's centre is the mean energy of the middle 80% of its filled states, over all its element's atoms, and its marks are the means around their 10% and 90% points. Its count includes its share of the bonds, so a formally empty shell has one too.", "Energies are from the valence-band top, and states are counted down to −12 eV, or −17 for K 3p, Ge 4s, Ge 4p and Br 4p. A shell may have gaps between its marks, so its centre is a mean and needn't be a level. Weight in a distant band can pull a mark far out, and the centre too.", "The shares of the highest filled and the lowest empty state are means over any states that are degenerate with them. Those within 0.3 eV can differ, since a flatter band nearby can outweigh that state.", "The rest of the states lies in shells that aren't named, such as most elements' outer s, or in no orbital, as between the atoms. Most metals' empty p shells aren't projected on, so their neighbours' counts and shares take in part of that weight.", "These states are calculated without spin–orbit coupling, which would split Br 4p.", "The remaining notes are on the crystal's structure and ground state.", "r²SCAN+rVV10 puts Cu's and Ag's filled d levels too high, so such a compound's gap is typically 1 to 2 eV too narrow, and can close."], "caution": "The crystal's structure or ground state is in some doubt; see the notes after the results.", "values": {"filled_shells": {"K 3p": {"electrons_per_atom": 6.0, "centre_eV": -12.99, "lower_mark_eV": -13.1, "upper_mark_eV": -12.9}, "Ag 4d": {"electrons_per_atom": 9.9, "centre_eV": -2.3, "lower_mark_eV": -3.7, "upper_mark_eV": -0.8}, "Ge 4s": {"electrons_per_atom": 2.0, "centre_eV": -6.61, "lower_mark_eV": -8.9, "upper_mark_eV": -0.8}, "Ge 4p": {"electrons_per_atom": 1.6, "centre_eV": null, "lower_mark_eV": null, "upper_mark_eV": -2.5}, "Br 4p": {"electrons_per_atom": 5.5, "centre_eV": -2.42, "lower_mark_eV": -3.9, "upper_mark_eV": -0.9}}, "shares_within_0.3_eV_of_the_valence_band_top_percent": {"Br 4p": 59, "Ag 4d": 39, "the rest": 2}, "shares_within_0.3_eV_of_the_conduction_band_bottom_percent": {"Ge 4p": 75, "Br 4p": 13, "the rest": 12}, "shares_of_the_highest_filled_state_percent": {"Br 4p": 61, "Ag 4d": 38, "the rest": 1}, "shares_of_the_lowest_empty_state_percent": {"Ge 4p": 77, "Br 4p": 10, "the rest": 12}}, "structure": {"cell": {"a": 4.273, "b": 18.55, "c": 13.602}, "sites": [["K", "4a", 0, 0.1076, 0], ["K", "4a", 0, 0.1293, 0.381], ["Ag", "4a", 0, 0.4573, 0.2329], ["Ge", "4a", 0, 0.2125, 0.6724], ["Br", "4a", 0, 0.0545, 0.6224], ["Br", "4a", 0, 0.2816, 0.0339], ["Br", "4a", 0, 0.3018, 0.3148], ["Br", "4a", 0, 0.3541, 0.6868], ["Br", "4a", 0, 0.4967, 0.9114]], "relaxed_in": "r²SCAN+rVV10", "starting_structure": "a calculated one from the Alexandria database"}, "ground_state": {"method": "r²SCAN+rVV10", "program": "our DFT code", "energy_above_hull_meV_per_atom": 25, "magnetic_order": "none"}, "notes_on_the_results": {"notes": ["Part of Ge 4p lies far down, among the s bands, which pull its lower mark down to −13.4 eV, and can pull its centre too, which comes out at −4.45 eV, so neither is given as a value.", "The highest energy at which K 3p holds most of the states is −12.81 eV, and the next band begins 4.75 eV above that.", "The remaining notes are on the crystal's structure and ground state.", "The crystal's relaxation moved far from the starting structure."]}, "run_times": {"this_property": ["Our DFT code, r²SCAN+rVV10 single point with density of states (18 atoms, 108 k-points, 676-point k-mesh for the density of states): 2.0 min on 16 vCPUs (Intel Xeon)."]}}